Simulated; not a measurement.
{"formula": "H2SeO3", "space_group": "P2_12_12_1", "property": "band gap", "method": {"name": "HSE06, without phonons or spin–orbit coupling, but for the values that name the coupling", "program": "dft", "known_error": "In our tests on crystals of molecules or rare-gas atoms, HSE06's gap was 2 to 4.6 eV narrower than our G₀W₀'s and 3.8 narrower than one measured band gap, though 0.3 above one edge of absorption."}, "notes": ["HSE06's band edges were sought on its k-mesh, at points where the ground state's bands lie at or near their edges, and where its own levels pointed to a narrower gap. So a place that symmetry doesn't fix is usually taken from those bands, and is only rough.", "Coordinates of k are in the reciprocal axes of the conventional cell."], "structure": {"cell": {"a": 5.063, "b": 5.756, "c": 8.999}, "sites": [["H", "4a", 0.06, 0.0548, 0.3682], ["H", "4a", 0.0953, 0.822, 0.7016], ["Se", "4a", 0.1374, 0.5057, 0.5399], ["O", "4a", 0.109, 0.8006, 0.5899], ["O", "4a", 0.1111, 0.8779, 0.8719], ["O", "4a", 0.1223, 0.5781, 0.1697]], "relaxed_in": "r²SCAN+rVV10", "starting_structure": "a calculated one from the Materials Project"}, "values": {"band_gap_eV": 6.01, "gap_type": "indirect", "valence_top_at": "near k = (0.28, 0, 0)", "conduction_bottom_at": "near k = (0, 0.44, 0)", "least_direct_gap_eV": 6.19, "least_direct_gap_at": "near k = (0.39, 0.06, 0.01)", "band_gap_with_spin_orbit_eV": 5.98}, "ground_state": {"method": "r²SCAN+rVV10", "program": "dft", "energy_above_hull_meV_per_atom": 0, "band_gap_eV": 4.91, "magnetic_order": "none"}, "notes_on_the_results": {"notes": ["The gap with spin–orbit coupling is HSE06's, less the 0.03 eV that the coupling takes from the gap in r²SCAN on this structure."]}, "run_times": {"this_property": ["HSE06 single point with band energies (24 atoms, 24 k-points, bands at 7 k-points): 26 s on 16 vCPUs (AMD EPYC).", "r²SCAN single point, 2 runs (24 atoms): 13 s (36 k-points) and 29 s (150 k-points) on 4 vCPUs (AMD EPYC).", "r²SCAN single point with band energies, 2 runs (24 atoms, 36 k-points): 8 s (bands at 32 k-points) and 9 s (bands at 50 k-points) on 16 vCPUs (AMD EPYC).", "r²SCAN single point with band energies (24 atoms, 36 k-points, bands at 25 k-points): 23 s on 4 vCPUs (AMD EPYC).", "r²SCAN+SOC single point with band energies (24 atoms, 36 k-points, with a search for the band edges over many further k-points): 45 s on 16 vCPUs (AMD EPYC).", "Together these used 28 vCPU-minutes.", "Of these, the runs added for a study of the band edges with spin–orbit coupling (methods run: r²SCAN, r²SCAN+SOC) used 21 vCPU-minutes.", "A calculation may also rest on runs that weren't added for it."]}}